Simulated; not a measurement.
{"step": "CH2OH* → HCHO* + H*", "face": "ε-TaN(10-11)", "about": "Part of a network of reactions for the thermal atomic layer deposition of TaN on itself. The slab was cut from the crystal at rev-vdW-DF2's lattice (a = 5.210, c = 2.913 Å), and is 9.2 Å thick, with its lowest 58% of atoms held and N outermost. In rev-vdW-DF2 it had the lowest surface energy of 12 endings with the film's own formula, of 4 low-index faces that aren't polar, each in its smallest cell. In rev-vdW-DF2's tests of this slab with Cl, CO and an adatom, a finer k-mesh than the energies' moved an energy of adsorption by up to 0.02 eV (0.7%), a wider cell (where the site was the same) by 0.006 eV (0.3%), and more held layers by 0.03 eV (1.1%), where the percentages are of those energies' mean size. Vibrations are taken on a rigid slab, so by the reduced mass the stretch of a bond to one of its N, other than H's, can be a quarter or more too low. The film is taken to be this form of the crystal, though it may grow in another, or be amorphous.", "method": "Plane-wave PAW DFT in our DFT code. rev-vdW-DF2 made the structures and vibrations, from starts that learned potentials proposed, and r²SCAN+rVV10, optB88-vdW and RPBE are single points on those structures. optB88-vdW is close kin to rev-vdW-DF2, so their agreement shows little, and RPBE has no dispersion, so it binds large fragments too weakly. A star marks what is adsorbed. Each fragment is alone in its cell on a clean face, where a film that grows is crowded and rough. Energies are electronic, with no zero-point energy unless they say so. The slab is Ta48N48, with its lowest 56 atoms held, in a cell of 1.12 nm² by 25 Å, with a dipole correction. Its k-mesh is 2×2 shifted for structures and 3×3 shifted for energies, which are extrapolated from a Gaussian smearing of 0.2 eV. Each energy had a search for lower electronic states. rev-vdW-DF2's also tested for a magnet, and the other methods have spin only where it found one. Wavenumbers are with the slab held still, so by the reduced mass the stretch of a bond to one of its atoms is too low, by up to about half where that atom is much the lighter. Reactants and products are each at their lowest found, and apart, from runs that aren't among those timed here. Atoms count as bonded within 1.22 times the sum of their covalent radii plus 0.1 Å, and hollows of different stacking aren't told apart.", "search": "The learned potential PET-MAD began 18 scans and 40 guesses with the bonds half made, and refined the lowest, which it also tried at 24 other places. Another learned potential climbed from 32 copies of the lowest tops. DFT tried 2 of the lowest paths, and a lower one may exist. Moves between sites and conformers are taken to be faster than the step. One calculator jumped between all these structures, which is the likely cause of any warning on its trajectory's energy.", "known_errors": ["Against 15 barriers of small molecules on Ru, Rh, Ir and NiAl, derived from measurements (three are those of functionals that match molecular beams, one of them RPBE), the mean absolute error was 0.41 eV (46% of the mean size) in rev-vdW-DF2, 0.50 (55%) in r²SCAN+rVV10, 0.35 (39%) in optB88-vdW and 0.16 (18%) in RPBE. On average rev-vdW-DF2 put the 7 from the gas 0.56 eV (77%) too low, the 5 splittings on the surface 0.29 eV (31%) too low and the 3 recombinations 0.28 eV (22%) too high. In rev-vdW-DF2, 29 differences between them of over 0.2 eV (0.87 on average) were 58% off, and 86% had the right sign. So rev-vdW-DF2 missed our pass mark (0.2 eV and 25%, with differences under 50% off and 85% right in sign). RPBE met it. Trends between faces are barely tested. No measured case had a halogen, a precursor or a large ligand, or was on Mo or a silicide.", "A random 162 steps were searched again on PET-MAD alone, about three times as hard and from another seed. In rev-vdW-DF2 its top was over 0.1 eV lower (about 14% of a typical barrier) in 24, and that much higher in 11. Only 10 of the lower ones were converged saddles that lead to the products, and those were at most 0.5 eV lower.", "As a test of the program alone, VASP made r²SCAN+rVV10 single points on the same structures for 1099 steps of smaller fragments without spin. Its barriers differed from our DFT code's by a mean 0.004 eV (0.6% of their mean size), and by at most 0.03."], "outcome": "The top is a saddle that was converged on DFT's forces, with a negative curvature along its mode. DFT relaxations from its two sides gave the structures before and after it. Those could stop at 0.05 eV/Å, so either may be a shelf and no true minimum.", "top_above_the_reactants_eV": {"rev-vdW-DF2": 0.36, "r²SCAN+rVV10": 0.4, "optB88-vdW": 0.4, "RPBE": 0.35, "range": "0.05 eV, 13% of their mean size (0.04 eV without RPBE)"}, "reaction_energy_eV": {"rev-vdW-DF2": -1.82, "r²SCAN+rVV10": -1.93, "optB88-vdW": -1.85, "RPBE": -1.7, "range": "0.23 eV, 13% of their mean size (0.11 eV without RPBE)", "signs": "agree"}, "rates": {"about": "By transition-state theory, at kT/h over the highest in free energy of the top and the two sides, with no tunnelling, diffusion or count of equivalent paths. Where two fragments meet, a constant is per site, and is to be multiplied by both coverages. The adsorbate's atoms vibrate harmonically on a rigid slab, with imaginary modes and those under 50 cm⁻¹ raised to that, which understates the entropy of what is loosely bound.", "°C": [200, 300, 400], "forward": {"rev-vdW-DF2_zero_point_change_to_the_top_eV": -0.12, "rev-vdW-DF2_prefactor_over_the_top_at_300_°C_per_s": "3.5e+12", "log10_rate_constant_per_s": {"rev-vdW-DF2": [9.9, 10.4, 10.7], "r²SCAN+rVV10": [9.5, 10.1, 10.4], "optB88-vdW": [9.5, 10.0, 10.4], "RPBE": [10.0, 10.5, 10.8], "range": [0.5, 0.5, 0.4], "range_without_RPBE": [0.4, 0.4, 0.3]}}, "backward": {"rev-vdW-DF2_zero_point_change_to_the_top_eV": -0.01, "rev-vdW-DF2_prefactor_over_the_top_at_300_°C_per_s": "1.1e+13", "log10_rate_constant_per_s": {"rev-vdW-DF2": [-10.1, -6.1, -3.2], "r²SCAN+rVV10": [-11.7, -7.4, -4.3], "optB88-vdW": [-10.9, -6.7, -3.7], "RPBE": [-8.8, -5.0, -2.3], "range": [2.9, 2.4, 2.0], "range_without_RPBE": [1.6, 1.3, 1.1]}}}, "in_rev-vdW-DF2": {"apart": {"CH2OH*": "C to 2 Ta; O to 1 Ta", "HCHO*": "C to 2 Ta; O to 2 Ta", "H*": "H to 2 Ta"}, "along_the_path": {"before": {"eV_against_the_top_on_the_structures_mesh": -0.31, "parting_O4–H5_Å": 0.98, "bonded": "C to 2 Ta; O to 1 Ta"}, "top": {"eV_against_the_top_on_the_structures_mesh": 0.0, "parting_O4–H5_Å": 1.21, "bonded": "C to 2 Ta; O to 1 Ta; H to 1 Ta"}, "after": {"eV_against_the_top_on_the_structures_mesh": -1.3, "parting_O4–H5_Å": 3.88, "bonded": "C to 2 Ta; O to 2 Ta; H to 1 N"}}, "at_the_top": {"bonds_to_the_slab_Å": {"C1–Ta(s)": [2.34, 2.64], "O4–Ta(s)": [2.11], "H5–Ta(s)": [2.14]}, "own_bonds_Å": {"C1–H2": 1.09, "C1–H3": 1.1, "C1–O4": 1.45, "O4–H5": 1.21}, "bader_charge_e": -0.46, "bader_charges_e": {"C1": -0.02, "H2": 0.04, "H3": 0.03, "O4": -1.03, "H5": 0.53}, "work_function_eV": {"clean": 4.28, "with_it": 4.28}, "d_band_centre_of_the_bonded_atoms_when_clean_eV": 0.93, "largest_move_of_a_slab_atom_Å": 0.1, "wavenumbers_cm-1": "1279i 150 188 298 408 534 660 893 1119 1128 1332 1400 1563 2947 3039", "structure_Å": "C1 0.00 0.00 1.11; H2 -0.63 -0.79 1.54; H3 1.05 -0.12 1.42; O4 -0.52 1.28 1.54; H5 0.36 2.02 1.16; Ta(s) 0.47 -1.15 -1.22; Ta(s) -0.81 1.45 -0.54"}}, "run_times": ["a search for a fragment's poses with the learned potential PET-MAD (101 atoms): 348 s on 16 vCPUs (Intel Xeon).", "a search for a step's saddles with the learned potential PET-MAD (101 atoms): 668 s on 16 vCPUs (AMD EPYC).", "rev-vdW-DF2 search for a saddle and its ends in our DFT code, with the learned potential PET-MAD choosing the steps (101 atoms): 1,658 s on 16 vCPUs (Intel Xeon).", "rev-vdW-DF2 relaxation of a slab in our DFT code (96 atoms): 72 s on 16 vCPUs (AMD EPYC).", "rev-vdW-DF2 single point on a slab in our DFT code, with a search for lower electronic states, 3 runs (96 to 101 atoms): 51 to 1,143 s each on 16 vCPUs (Intel Xeon).", "r²SCAN+rVV10 single point on a slab in our DFT code, with a search for lower electronic states, 2 runs (96 to 101 atoms): 514 to 563 s each on 16 vCPUs (Intel Xeon).", "optB88-vdW single point on a slab in our DFT code, with a search for lower electronic states, 2 runs (96 to 101 atoms): 78 to 268 s each on 16 vCPUs (AMD EPYC, Intel Xeon).", "RPBE single point on a slab in our DFT code, with a search for lower electronic states, 2 runs (96 to 101 atoms): 89 to 153 s each on 16 vCPUs (Intel Xeon).", "searches for saddles and their ends with a learned potential, and not DFT (101 atoms): 15 s on one shared H100.", "rev-vdW-DF2 force constants of an adsorbate by finite differences in our DFT code (101 atoms): 1,491 s on 16 vCPUs (Intel Xeon)."]}